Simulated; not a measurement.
{"formula": "C10H20ClNO3", "space_group": "Cc", "property": "orbital make-up of the electronic states", "method": {"name": "r²SCAN+rVV10, with Löwdin's projections of the states", "program": "our DFT code", "known_error": "In our tests on 61 crystals, our DFT code and VASP agreed within 0.05 eV on a centre and 1 point on a share nine times in ten, but another choice of orbitals often changes a share by 10 to 60% of itself, and typically moves a centre by 0.1 eV, or by 0.3 for an early metal's d and 0.7 for a metal's p."}, "notes": ["Our DFT code projects the states on free atoms' orbitals, made orthogonal by Löwdin's method, and our own script averages over energy, so counts and shares are approximate.", "A shell's centre is the mean energy of the middle 80% of its filled states, over all its element's atoms, and its marks are the means around their 10% and 90% points. Its count includes its share of the bonds, so a formally empty shell has one too.", "What a shell has below the lowest energy that is counted, as in the 2s bands of N, O and F, is left out, so its count can be short.", "Energies are from the valence-band top, and states are counted down to −12 eV. A shell may have gaps between its marks, so its centre is a mean and needn't be a level. Weight in a distant band can pull a mark far out, and the centre too.", "The shares of the highest filled and the lowest empty state are means over any states that are degenerate with them. Those within 0.3 eV can differ, since a flatter band nearby can outweigh that state.", "The rest of the states lies in shells that aren't named, such as most elements' outer s, or in no orbital, as between the atoms.", "The remaining notes are on the crystal's structure and ground state.", "In a crystal of molecules, the gap in r²SCAN+rVV10 was typically 35 to 45% narrower than by G₀W₀ in our tests."], "values": {"filled_shells": {"C 2p": {"electrons_per_atom": 2.9, "centre_eV": -4.47, "lower_mark_eV": -8.1, "upper_mark_eV": -1.8}, "H 1s": {"electrons_per_atom": 0.7, "centre_eV": -4.72, "lower_mark_eV": -9.3, "upper_mark_eV": -2.0}, "O 2p": {"electrons_per_atom": 4.7, "centre_eV": -3.32, "lower_mark_eV": -7.9, "upper_mark_eV": -0.3}, "N 2p": {"electrons_per_atom": 2.6, "centre_eV": -5.63, "lower_mark_eV": -8.9, "upper_mark_eV": -3.0}, "Cl 3p": {"electrons_per_atom": 5.7, "centre_eV": -0.32, "lower_mark_eV": -1.2, "upper_mark_eV": -0.1}}, "shares_within_0.3_eV_of_the_valence_band_top_percent": {"Cl 3p": 57, "O 2p": 29, "C 2p": 11, "H 1s": 2, "the rest": 2}, "shares_within_0.3_eV_of_the_conduction_band_bottom_percent": {"C 2p": 53, "O 2p": 32, "H 1s": 6, "the rest": 8}, "shares_of_the_highest_filled_state_percent": {"O 2p": 41, "Cl 3p": 37, "C 2p": 17, "H 1s": 2, "N 2p": 1, "the rest": 2}, "shares_of_the_lowest_empty_state_percent": {"C 2p": 52, "O 2p": 31, "H 1s": 8, "the rest": 8}}, "structure": {"cell": {"a": 12.145, "b": 8.098, "c": 12.39, "beta": 113.33}, "sites": [["C", "4a", 0, 0.0089, 0], ["C", "4a", 0.0087, 0.1452, 0.5764], ["C", "4a", 0.1328, 0.2187, 0.6118], ["C", "4a", 0.2648, 0.1575, 0.4051], ["C", "4a", 0.2779, 0.4523, 0.8903], ["C", "4a", 0.2863, 0.3061, 0.971], ["C", "4a", 0.3194, 0.2908, 0.2584], ["C", "4a", 0.3729, 0.4211, 0.4579], ["C", "4a", 0.4107, 0.2288, 0.0155], ["C", "4a", 0.4725, 0.1615, 0.4276], ["H", "4a", 0.0024, 0.0989, 0.6571], ["H", "4a", 0.0393, 0.2685, 0.9093], ["H", "4a", 0.0629, 0.0992, 0.057], ["H", "4a", 0.1841, 0.2311, 0.3823], ["H", "4a", 0.1882, 0.4934, 0.3588], ["H", "4a", 0.229, 0.3412, 0.2236], ["H", "4a", 0.2193, 0.2133, 0.9232], ["H", "4a", 0.2464, 0.0506, 0.3474], ["H", "4a", 0.2998, 0.1588, 0.6935], ["H", "4a", 0.2642, 0.3492, 0.0437], ["H", "4a", 0.2922, 0.4086, 0.8133], ["H", "4a", 0.299, 0.1205, 0.4969], ["H", "4a", 0.3203, 0.1725, 0.2169], ["H", "4a", 0.3594, 0.3821, 0.5363], ["H", "4a", 0.3817, 0.377, 0.2456], ["H", "4a", 0.4191, 0.1257, 0.0753], ["H", "4a", 0.4259, 0.1778, 0.9408], ["H", "4a", 0.4538, 0.0471, 0.3775], ["H", "4a", 0.5016, 0.1356, 0.521], ["H", "4a", 0.5007, 0.3815, 0.8608], ["O", "4a", 0.0382, 0.0206, 0.4075], ["O", "4a", 0.1538, 0.3544, 0.5829], ["O", "4a", 0.2175, 0.1143, 0.6782], ["N", "4a", 0.3589, 0.2597, 0.3872], ["Cl", "4a", 0.4701, 0.1922, 0.7283]], "relaxed_in": "r²SCAN+rVV10", "starting_structure": "a measured one from the Crystallography Open Database"}, "ground_state": {"method": "r²SCAN+rVV10", "program": "our DFT code", "energy_above_hull_meV_per_atom": 129, "magnetic_order": "none"}, "notes_on_the_results": {"notes": ["The remaining notes are on the crystal's structure and ground state.", "Its volume ends 6% smaller than in the measured structure from which it began. The calculation leaves out thermal and zero-point expansion."]}, "run_times": {"this_property": ["Our DFT code, r²SCAN+rVV10 single point with density of states (70 atoms, 4×4×4 k-mesh, 9×9×9 k-mesh for the density of states): 6.5 min on 16 vCPUs (AMD EPYC)."]}}